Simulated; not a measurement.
{"formula": "NiRh4Ir7", "space_group": "P-1", "property": "Mössbauer parameters", "of": {"nucleus": "193Ir"}, "method": {"name": "r²SCAN", "program": "dft", "known_error": "These runs use the DFT code's usual PAW data, as the ground state did."}, "notes": ["The hyperfine field rests on the calculated magnetic order, leaves out its orbital and dipolar parts, which can be as large, and isn't given as a value. It has hardly been tested at this nucleus, and may be several times off.", "Spin–orbit coupling is left out, which can move the gradients at and beside Ir. In our tests it moved some heavy elements' by next to nothing, and Bi's in Bi₂Se₃ by over half.", "The gradients are those of the magnetic state, whose order, uneven filling of the orbitals or slight distortion can give a site a gradient or an asymmetry that the structure's symmetry forbids.", "The remaining notes are on the crystal's structure and ground state.", "r²SCAN can give a metal moments that are too large, or that the real one lacks, and can choose the wrong order."], "caution": "Some of these results are doubtful; see the notes after them.", "structure": {"cell": {"a": 4.662, "b": 5.401, "c": 6.771, "alpha": 90.06, "beta": 76.62, "gamma": 89.94}, "sites": [["Ni", "1a", 0, 0, 0], ["Rh", "2i", 0.2235, 0.4994, 0.3292], ["Rh", "2i", 0.2775, 0.2483, 0.6703], ["Ir", "1c", 0, 0.5, 0], ["Ir", "2i", 0.2201, 0.0012, 0.3313], ["Ir", "2i", 0.2748, 0.7546, 0.6705], ["Ir", "2i", 0.4963, 0.7531, 0.9984]], "relaxed_in": "r²SCAN", "starting_structure": "a calculated one from the Alexandria database"}, "values": {"sites": {"Ir1": {"isomer_shift_mm_per_s": 0.33, "quadrupole_splitting_mm_per_s": 1.36, "Vzz_1e21_V_per_m2": 8.7, "asymmetry": 0.27, "Vzz_axis": "towards a neighbouring Rh", "contact_hyperfine_field_T": null}, "Ir2": {"isomer_shift_mm_per_s": 0.44, "quadrupole_splitting_mm_per_s": -0.3, "Vzz_1e21_V_per_m2": -1.81, "asymmetry": 0.63, "Vzz_axis": "at 68° to its shortest bond (to Ir)", "contact_hyperfine_field_T": null}, "Ir3": {"isomer_shift_mm_per_s": 0.38, "quadrupole_splitting_mm_per_s": -0.44, "Vzz_1e21_V_per_m2": -2.8, "asymmetry": 0.21, "Vzz_axis": "at 35° to its shortest bond (to Ni)", "contact_hyperfine_field_T": null}, "Ir4": {"isomer_shift_mm_per_s": 0.35, "quadrupole_splitting_mm_per_s": 0.42, "Vzz_1e21_V_per_m2": 2.53, "asymmetry": 0.71, "Vzz_axis": "at 63° to its shortest bond (to Ir)", "contact_hyperfine_field_T": null}}, "mean_isomer_shift_mm_per_s": 0.38}, "ground_state": {"method": "r²SCAN", "program": "dft", "energy_above_hull_meV_per_atom": 51, "magnetic_order": "ferromagnetic"}, "notes_on_the_results": {"notes": ["The parameters are for atoms at rest. Velocities are for the γ ray of 73 keV. The splitting has the sign of eQVzz, for the ground level's tabulated quadrupole moment Q of +751 mb (Stone, IAEA, INDC(NDS)-0833, 2021). A site's number counts its element's sites in the structure's order.", "At Ir1 the calculation gives a contact hyperfine field of −17.2 T, counted as positive along the crystal's net spin moment.", "At Ir2, a coarser mesh of k-points changes the quadrupole splitting by 0.02 mm/s.", "At Ir2 the calculation gives a contact hyperfine field of −6.7 T, counted as positive along the crystal's net spin moment.", "At Ir3, a coarser mesh of k-points changes the quadrupole splitting by 0.02 mm/s.", "At Ir3 the calculation gives a contact hyperfine field of −10.7 T, counted as positive along the crystal's net spin moment.", "At Ir4 the calculation gives a contact hyperfine field of −7.1 T, counted as positive along the crystal's net spin moment.", "By Löwdin's projections in the DFT code, Ir1's d orbitals hold 7.82 electrons, and dxy + dx²−y² − (dxz + dyz)/2 − dz² is +0.14, with z along the axis of Vzz; Ir3's d orbitals hold 7.85 electrons, and dxy + dx²−y² − (dxz + dyz)/2 − dz² is −0.05, with z along the axis of Vzz; Ir4's d orbitals hold 7.85 electrons, and dxy + dx²−y² − (dxz + dyz)/2 − dz² is +0.06, with z along the axis of Vzz. These counts move charge from anions to cations, so they compare only between sites with like neighbours, and to about 0.03 electron. A positive imbalance makes Vzz more positive, but uneven p orbitals, which aren't counted, often outweigh it.", "The isomer shift is against Ir metal, from the density at the nucleus by a straight line that is fitted to the measured shifts of 7 sites. So few sites make the known error itself unsure, and five of them are complex ions, which we calculated in salts of our own choice."]}, "run_times": {"this_property": ["r²SCAN single point with electric field gradients (12 atoms, 1,120 k-points, spin-polarised): 6.1 min on 16 vCPUs (Intel Xeon).", "r²SCAN single point with electric field gradients on a coarser k-mesh as a check (12 atoms, 528 k-points, spin-polarised): 2.7 min on 16 vCPUs (Intel Xeon).", "r²SCAN single point (12 atoms, 576 k-points, spin-polarised): 3.0 min on 16 vCPUs (AMD EPYC).", "Together these used 3.1 vCPU-hours."]}}